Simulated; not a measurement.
{"formula": "Sr2CuZn3Sn4", "space_group": "P-4m2", "property": "plasma frequency and Fermi velocity", "method": {"name": "r²SCAN", "program": "The DFT code and BoltzTraP2 26.3.1", "known_error": "In our tests on 28 metals, its plasma frequencies missed the measured ones by 13% in the median and were mostly too high, most of all in the magnets Fe and FeSn, at 1.7 and 2.6 times the measured."}, "notes": ["BoltzTraP2 interpolated the bands from 10332 irreducible k-points. The sums over the Fermi surface are at 300 K, without spin–orbit coupling. The plasma frequency is Drude's, unscreened. All electrons are taken to have one mean free path λ, which isn't calculated. Correlations that make electrons heavier are left out."], "values": {"plasma_frequency_eV": 4.27, "rms_fermi_velocity_1e5_m_per_s": 7.53, "resistivity_times_mean_free_path_1e-16_ohm_m2": 22.2, "lowest_plasma_frequency_eV": 2.91, "highest_plasma_frequency_eV": 4.81, "resistivity_times_mean_free_path_along_best_axis_1e-16_ohm_m2": 18.5, "resistivity_times_mean_free_path_along_worst_axis_1e-16_ohm_m2": 37.5}, "structure": {"cell": {"a": 4.587, "c": 11.3}, "sites": [["Sr", "2g", 0, 0.5, 0.2375], ["Cu", "1a", 0, 0, 0], ["Zn", "1b", 0.5, 0.5, 0], ["Zn", "2g", 0, 0.5, 0.6427], ["Sn", "1c", 0.5, 0.5, 0.5], ["Sn", "1d", 0, 0, 0.5], ["Sn", "2g", 0, 0.5, 0.8745]], "relaxed_in": "r²SCAN", "starting_structure": "a calculated one from the Alexandria database"}, "ground_state": {"method": "r²SCAN", "program": "dft", "energy_above_hull_meV_per_atom": 28, "magnetic_order": "none"}, "notes_on_the_results": {"notes": ["The plasma frequency is 4.81 eV in the ab plane and 2.91 along c, with a root mean square of 4.27. On their own k-mesh, these sums have 0.29 states per eV and atom at the Fermi level.", "The resistivity times λ is 18.5 × 10⁻¹⁶ Ω m² in the ab plane and 37.5 along c, with a harmonic mean of 22.2."]}, "run_times": {"this_property": ["r²SCAN single point with band energies (10 atoms, 196 k-points, bands at 40 k-points): 28 s on 4 vCPUs (AMD EPYC).", "r²SCAN single point with band energies, 17 runs (10 atoms, 196 k-points): from 13 s (bands at 92 k-points) to 88 s (bands at 2,066 k-points) on 16 vCPUs (AMD EPYC), summing to 15 min.", "BoltzTraP2, band interpolation and Boltzmann transport, 5 runs (10 atoms): from 4 s (5 bands, 40 irreducible k-points) to 23 s (6 bands, 1,440 irreducible k-points) on 4 vCPUs (AMD EPYC), summing to 55 s.", "BoltzTraP2, band interpolation and Boltzmann transport, 2 runs (10 atoms, 6 bands): 1.7 min (3,759 irreducible k-points) and 12 min (10,332 irreducible k-points) on 32 vCPUs (AMD EPYC).", "Together these used 12 vCPU-hours."]}}